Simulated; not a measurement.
{"formula": "Al2CS", "space_group": "P-4m2", "property": "point defect", "of": {"defect": "C on S's site"}, "method": {"name": "r²SCAN supercell at one k-point, searched from several starting structures in PBEsol, corrected for its size, and set against HSE06's band edges", "program": "VASP 6.6.1, with our DFT code for the band edges and the permittivity, and pydefect 0.10.1 for the correction"}, "notes": ["Charges from +4 to −2 were calculated, in a supercell of 64 atoms whose images lie 10.3 Å apart. There, at one mean-value k-point, away from Γ, VASP relaxed 23 defect structures with PBEsol, and then, with r²SCAN, the best at each charge that the defect held. A relaxation stops, often at its first step in the second functional, once it is predicted to gain under 4 meV more in the first or 8 meV in the second, and that gain is counted. One that runs out of steps may have up to 50 meV left. The size correction (after Kumagai and Oba) uses a static permittivity of 9.4 to 11.0 by axis.", "Aligned by the mean electrostatic potential, HSE06's valence-band top lies 0.46 eV below r²SCAN's, and its conduction-band bottom 0.08 eV below r²SCAN's, whose gap is 0.80 eV with the supercell's settings. Unless it is said below, a deep level stays put while those edges move, so its depth changes by that edge's shift.", "Each charge's spin was chosen at a k-point that splits degenerate levels, and in PBEsol unless another came close there, so a higher one may be the true one. Only the nearest neighbours are listed, so longer bonds may be left out."], "caution": "Some of these results are doubtful; see the notes after them.", "structure": {"cell": {"a": 3.443, "c": 5.131}, "sites": [["Al", "2g", 0, 0.5, 0.1885], ["C", "1a", 0, 0, 0], ["S", "1c", 0.5, 0.5, 0.5]], "relaxed_in": "r²SCAN", "starting_structure": "a calculated one from the Open Quantum Materials Database"}, "values": {"host_band_gap_eV": 1.19, "stable_charges": null, "transition_levels": [{"charges": "0/-1", "above_valence_band_eV": null, "below_conduction_band_eV": null}], "formation_energy_with_fermi_level_at_valence_band_top_eV": {"0": null, "-1": 4.21, "-2": 5.68}, "formation_energy_with_fermi_level_in_mid_gap_eV": null, "growth_for_these_energies": {"favours_the_defect": "most", "chemical_potentials_from_elements_at_0_K_eV": {"C": 0.0, "S": -2.01}, "in_equilibrium_with": ["the phases into which the crystal would decompose, in its place", "elemental C", "solid Al₄C₃ from the Materials Project", "solid Al₄CS₄ from our own calculations"]}, "opposite_growth": {"chemical_potentials_from_elements_at_0_K_eV": {"C": -0.51, "S": -2.27}, "in_equilibrium_with": ["the phases into which the crystal would decompose, in its place", "elemental Al", "solid Al₄C₃ from the Materials Project", "solid Al₄CS₄ from our own calculations"], "adds_to_formation_energy_eV": 0.26}, "unpaired_electrons": {"0": null, "-1": 1}}, "ground_state": {"method": "r²SCAN", "program": "our DFT code", "energy_above_hull_meV_per_atom": 48, "magnetic_order": "none"}, "notes_on_the_results": {"notes": ["It isn't known whether the defect can turn positive.", "At a charge of −1, with one unpaired electron and 52% of the atoms' spin on one C, it has 4 Al at 2.02 to 2.11 Å, where S had 4 Al at 2.35 Å. At a charge of 0, with two unpaired electrons and 43% of the atoms' spin on one C, it has 4 Al at 2.06 to 2.12 Å, where S had 4 Al at 2.35 Å.", "At a charge of +2 it or the atoms near it can rearrange, but the best such structure that was found didn't come out stable: it has 1 S at 1.81 Å and 3 Al at 2.04 to 2.31 Å, where S had 4 Al at 2.35 Å (of which 1 Al is now 3.53 Å away), and lies 1.1 Å off the site.", "These energies put the crystal 25 meV per atom above its competing phases of other formulas, which is within the functional's error, so it is taken as level with them, which narrows the chemical potentials' range or fixes them.", "This method gives each carrier all of its band edge's move from r²SCAN to HSE06, or none of it, though a carrier may really take a part. Carriers that several atoms near the defect share are given none, which may leave the calculated state too low at a charge of +3, +2, +1 and 0. Carriers in a wide orbital are given all of it, which raises the calculated state by 0.9 eV at a charge of +3 and 0.5 eV at +1, and may be too much. So the energy at a charge of +3, +2, +1 or 0 turns on that, and isn't settled. That leaves the list of stable charges and the level (0/−1) unsettled.", "With two or more holes, this defect may have a lower structure than the search found, since the atoms around it can then bond or move in more ways than were tried. So the values that this is likeliest to change aren't given, and the others are for the structures that were found.", "The remaining notes are on the crystal's structure and ground state.", "The crystal lies 48 meV per atom above another structure of this formula, one from OQMD in space group I-42d.", "At its size, the gap in r²SCAN is typically 20 to 40% too narrow, by our tests, and can be under half the real one."], "on_the_method": {"known_error": "This sort of defect wasn't checked systematically, but donors' levels deeper than 0.1 eV were 0.4 eV from measured ones on average, and anion vacancies' 0.6 eV; formation energies were 0.5 eV off for Schottky and Frenkel pairs, nearly all in halides, and a like calculation of neutral oxygen vacancies was 0.8 eV off."}}, "run_times": {"this_property": ["Our DFT code, r²SCAN single point (4 atoms, 150 k-points): 5 s on 4 vCPUs (Intel Xeon).", "Our DFT code, HSE06 single point with band energies (4 atoms, 256 k-points, bands at 1 k-point): 13 s on 16 vCPUs (Intel Xeon).", "Our DFT code, r²SCAN single point with band energies (4 atoms, 432 k-points, bands at 4 k-points): 8 s on 4 vCPUs (Intel Xeon).", "Our DFT code, r²SCAN DFPT Γ-point phonons, permittivity and Born charges with their ground state (4 atoms, 256 k-points, further k-points of its own for the field's response): 20 s on 4 vCPUs (AMD EPYC).", "pydefect, finite-size charge corrections, 26 runs: 1 to 3 s each on 4 vCPUs, summing to 60 s.", "Its runs, timed or not, include those on the perfect crystal, and any on an element, but not those behind its hull of competing phases."]}}